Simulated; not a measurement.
{"formula": "La3FeSb", "space_group": "Pm-3m", "property": "relaxed structure and formation energy", "method": {"name": "r²SCAN+rVV10", "program": "dft"}, "notes": ["A learned potential took the relaxation's first steps, and DFT finished it. No distortion of lower symmetry was looked for, except any that an order of spins or orbitals brings, so the crystal may be unstable against one.", "The values with spin–orbit coupling rest on a further run, with no atom moved. All the others leave it out.", "The hull is built from a list of measured and predicted phases of these elements, in the same method. Most of those were relaxed by a learned potential and then loosely by DFT, which in a few left the potential's cell as it was.", "In our tests the cohesive energies of 22 transition metals missed by 0.4 eV per atom on average, and a compound carries its elements' errors in proportion.", "The states at the Fermi level are averaged over about 0.1 eV.", "The formation energy is relative to double hcp La, ferromagnetic bcc Fe and rhombohedral Sb.", "Our list of phases has no other structure of this formula, so none was compared.", "r²SCAN puts the magnetic metals Cr, Fe and Co too low in energy beside many of their compounds, so one that has been made can seem unstable, most of all where that element is among its competing phases. In our tests, the formation energies of CoSb, Co₂P, Zr₂Co, HfCo₂, FeGe, FeSi and Cr₃Si lay about 0.1 to 0.2 eV per atom above measured ones, but those of Pt's alloys with Cr or Fe (CrPt₃, FePt, FePt₃ and Fe₃Pt) lay about as far below."], "structure": {"cell": {"a": 5.192}, "sites": [["La", "3c", 0, 0.5, 0.5], ["Fe", "1b", 0.5, 0.5, 0.5], ["Sb", "1a", 0, 0, 0]], "relaxed_in": "r²SCAN+rVV10", "before_relaxation": {"source": "a calculated one from the Alexandria database", "space_group": "Pm-3m", "cell": {"a": 5.243}, "sites": [["La", "3c", 0, 0.5, 0.5], ["Fe", "1b", 0.5, 0.5, 0.5], ["Sb", "1a", 0, 0, 0]]}}, "values": {"formation_energy_eV_per_atom": -0.481, "energy_above_hull_meV_per_atom": 174, "cohesive_energy_eV_per_atom": 4.56, "band_gap_eV": 0.0, "states_at_fermi_level_per_eV_per_atom": 0.7, "unenhanced_sommerfeld_coefficient_mJ_per_K2_per_mol_of_atoms": 1.65, "density_g_per_cm3": 7.05, "volume_Å3_per_atom": 27.99, "magnetic_order": "none", "formation_energy_with_spin_orbit_eV_per_atom": -0.479, "band_gap_with_spin_orbit_eV": 0.0, "states_at_fermi_level_with_spin_orbit_per_eV_per_atom": 0.71, "dimensions_of_bonding": 3, "is_polar": false, "nearest_neighbours_Å": {"La–Fe": 2.6, "La–Sb": 3.67}, "neighbours": {"La": "2 Fe at 2.60 Å (180° apart), 8 La at 3.67 Å and 4 Sb at 3.67 Å", "Fe": "6 La at 2.60 Å [octahedron]", "Sb": "12 La at 3.67 Å [cuboctahedron]"}, "lowest_mixture_of_other_formulas": [{"formula": "La2Sb", "space_group": "I4/mmm", "share_of_atoms": 0.6, "formation_energy_eV_per_atom": -1.091, "structure_is_from": "the Materials Project"}, {"formula": "Fe", "share_of_atoms": 0.2}, {"formula": "La", "share_of_atoms": 0.2}], "energy_above_that_mixture_meV_per_atom": 174}, "notes_on_the_results": {"notes": ["No lower state came from starting with parallel or opposed spins."], "on_the_method": {"known_error": "On compounds with a large volume per atom in our tests, it missed measured formation enthalpies by 0.06 eV per atom and volumes by 1.7% on average. Its competing phases and elements may have used any of our builds. Put on one zero, their energies agreed within 0.13 meV per atom in nine of ten, but about one magnetic run in fifty ended in another state."}}, "run_times": {"relaxation_and_ground_state": ["The learned potential PET-OMat, first guess at the structure, which DFT may not use (5 atoms): 8 s on 4 vCPUs (AMD EPYC).", "r²SCAN+rVV10 single point, 8 runs: from 8 s (5 atoms, 500 k-points, light settings) to 23 s (10 atoms, 5×5×5 k-mesh, spin-polarised, light settings) on 4 vCPUs (AMD EPYC), summing to 1.8 min.", "r²SCAN+rVV10 single point (10 atoms, 216 k-points, spin-polarised, light settings): 13 s on 16 vCPUs (AMD EPYC).", "r²SCAN+rVV10 relaxation (5 atoms, 256 k-points, 4 steps): 10 s on 4 vCPUs (AMD EPYC).", "r²SCAN+rVV10 single point with band energies (5 atoms, 500 k-points, bands at 78 k-points): 13 s on 4 vCPUs (AMD EPYC).", "r²SCAN+rVV10 single point with density of states (5 atoms, 128 k-points, 1,024-point k-mesh for the density of states): 11 s on 4 vCPUs (AMD EPYC).", "r²SCAN+rVV10+SOC single point with density of states (5 atoms, 128 k-points, 1,024-point k-mesh for the density of states): 12 s on 16 vCPUs (AMD EPYC).", "Together these used 17 vCPU-minutes."]}}